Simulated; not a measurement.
{"formula": "CaFe4Al8", "space_group": "I4/mmm", "property": "magnetocrystalline anisotropy and orbital moments", "method": {"name": "r²SCAN with spin–orbit coupling, in the projected form, by second variation, summed by tetrahedra, without the spins' canting", "program": "dft", "known_error": "On 20 ferromagnetic metals in our tests, given their measured structures and orders, it had the measured easy direction for 16 and the anisotropy constant within a factor of two for 10, but another order can reverse its sign. r²SCAN has no unique form for spins that can tilt. On 60 random magnets with small cells, in the DFT code but with smearing, older PAW data and coarser k-meshes, the spin–orbit part in its multicollinear form, which we trust less, differed from the projected form's by a median of 21%, and had the other sign for 6."}, "notes": ["The anisotropy field is 2K/M, the magnetic hardness is √(K/μ₀M²), and the bound on the energy product is for a coercivity as large as that field.", "The anisotropy is for 0 K, and includes the dipolar energy. We haven't tested the orbital moments against measurements.", "An element's sites are numbered as they come in the structure.", "The remaining notes are on the crystal's structure and ground state.", "r²SCAN can give a metal moments that are too large, or that the real one lacks, and can choose the wrong order."], "structure": {"cell": {"a": 8.749, "c": 5.033}, "sites": [["Ca", "2a", 0, 0, 0], ["Fe", "8f", 0.25, 0.25, 0.25], ["Al", "8i", 0.3389, 0, 0], ["Al", "8j", 0.2734, 0.5, 0]], "relaxed_in": "r²SCAN", "starting_structure": "a calculated one from the Materials Project"}, "values": {"anisotropy_constant_MJ_per_m3": 0.074, "anisotropy_energy_meV_per_magnetic_atom": 0.022, "easy_axis": "c", "direction_is_clear_of_the_k_point_error": true, "anisotropy_field_T": 0.39, "magnetic_hardness_parameter": 0.64, "bound_on_the_energy_product_kJ_per_m3": 45, "spin_magnetisation_T": 0.48, "orbital_moments_μB": {"spins along c": {"Ca": -0.003, "Fe": 0.059, "Al1": -0.002}, "spins along a": {"Ca": -0.002, "Fe": 0.05, "Al1": -0.001}}}, "ground_state": {"method": "r²SCAN", "program": "dft", "energy_above_hull_meV_per_atom": 0, "magnetic_order": "ferromagnetic"}, "notes_on_the_results": {"notes": ["Spin–orbit coupling is added to the collinear state by second variation. In r²SCAN the spin moments within atomic spheres are Ca −0.05, Fe 2.12, Al1 −0.03, Al2 −0.04 μB.", "The easy axis is c. Spins at right angles to it, along a, cost 0.0223 meV per magnetic atom more, so K = 0.074 MJ/m³, to within about 0.011 from the k-points and how they are summed.", "In meV per magnetic atom, the energy along a less that along c is made of −0.0098 from spin–orbit coupling in second variation with smearing, −0.0034 from removing the smearing and +0.0355 from the dipolar fields between the atoms (without a sample's shape). Half the change in each element's spin–orbit energy is Ca −0.0007, Fe −0.0139, Al +0.0055. That splits what two elements cause together equally between them, and would add up to the first part if second order were exact.", "Orbital moments are means over a site's atoms, projected on orthogonalised (Löwdin) atomic orbitals, in second variation, and positive where parallel to the atom's spin.", "The dipolar part is summed over the spin density of the run without spin–orbit coupling. It leaves out each atom's field on itself, taking an atom to be all the points that lie nearest to it. With touching spheres as the atoms, it would be +0.0347 meV per magnetic atom, in place of +0.0355.", "In its projected form, r²SCAN sees the spin density only along the direction that is being tested, so a tilt of the spins away from that direction has no exchange field. Symmetry lets the spins cant when they lie along some of these directions. The projected form leaves out the energy of that canting, which can exceed the whole anisotropy, and reverse its sign.", "The finest k-mesh has 2,880 points. The directions' energies are summed on it by tetrahedra, which have no smearing but converge more slowly with the k-mesh. The density, the spin and orbital moments and the elements' shares have a Gaussian smearing of 0.1 eV. The PAW data and the cutoff, of 561 eV, are the defaults of the DFT code."]}, "run_times": {"this_property": ["r²SCAN single point (13 atoms, 360 k-points, spin-polarised): 25 s on 4 vCPUs (Intel Xeon).", "NumPy and SciPy, dipolar sum over the spin density: 9 s on 4 vCPUs (Intel Xeon).", "r²SCAN single point with force-theorem magnetic anisotropy, continued from the converged state (13 atoms, 360 k-points, 2,880-point k-mesh for the non-self-consistent bands, spin-polarised): 4.0 min on 4 vCPUs (Intel Xeon).", "Together these used 18 vCPU-minutes."]}}